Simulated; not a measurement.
{"material": "amorphous Sb₃₄Te₆₆", "nominal_atomic_percent": {"Sb": 34.0, "Te": 66.0}, "how_its_cells_were_made": "A learned potential (a NEP) cooled 6 melts of about 100 atoms (starting temperature 1200 K) at 0.7 to 6.3 K/ps, under 0.3 GPa, and another, PET-MAD, annealed them. VASP, in r²SCAN+rVV10 without spin, then relaxed each glass's atoms and volume at 0 K. The melts were cooled under a load, which was chosen to bring six trial glasses near their measured densities. So fast a quench leaves more disorder than a real glass has, and the composition may really crystallise or unmix.", "cell": "Number 4 of 6. One cell's values scatter about the glass's.", "atoms_in_the_cell": {"Sb": 34, "Te": 66}, "structure": {"method": "A learned potential's quench, last relaxed in r²SCAN+rVV10 by our DFT code.", "cubic_cell_side_angstrom": 15.232, "positions_angstrom": {"Sb": [[12.14, 10.76, 9.17], [3.33, 11.02, 2.13], [11.27, 0.54, 8.81], [8.99, 9.46, 11.01], [14.54, 12.32, 5.09], [8.94, 0.56, 4.36], [0.72, 10.16, 8.33], [12.67, 12.66, 1.83], [8.69, 12.85, 8.8], [5.0, 10.73, 14.91], [3.67, 12.23, 6.04], [10.0, 6.25, 5.91], [12.48, 7.83, 12.61], [1.92, 0.97, 13.69], [11.44, 3.6, 12.23], [9.05, 11.11, 0.54], [3.88, 4.85, 9.45], [5.57, 2.5, 14.66], [13.49, 2.17, 0.93], [7.56, 2.52, 6.02], [11.91, 8.12, 1.4], [14.37, 13.36, 12.27], [9.65, 0.04, 0.72], [5.05, 9.91, 9.44], [2.26, 5.07, 0.84], [3.77, 7.78, 6.2], [3.78, 0.86, 7.31], [8.06, 6.08, 13.18], [14.86, 2.16, 10.35], [14.19, 8.08, 4.79], [0.55, 3.1, 4.54], [8.87, 3.9, 1.49], [0.33, 5.99, 7.94], [9.02, 3.49, 10.59]], "Te": [[3.26, 11.55, 12.87], [1.87, 14.64, 5.74], [7.94, 4.87, 4.46], [9.14, 7.86, 2.06], [6.15, 0.36, 10.02], [4.84, 7.64, 3.51], [5.95, 2.86, 8.85], [6.22, 13.65, 6.76], [0.82, 8.26, 2.11], [14.58, 6.2, 11.67], [4.23, 4.99, 2.95], [9.98, 12.72, 2.77], [1.62, 9.28, 13.49], [0.59, 13.45, 14.71], [8.62, 13.27, 13.97], [5.06, 15.03, 13.55], [9.67, 10.5, 7.65], [14.79, 10.74, 11.35], [5.74, 9.93, 6.71], [10.69, 7.12, 10.57], [14.88, 7.22, 15.06], [12.4, 1.03, 11.61], [12.97, 14.72, 4.26], [13.52, 8.01, 7.62], [6.9, 1.9, 1.96], [13.97, 1.15, 7.77], [3.69, 8.03, 14.89], [13.0, 4.67, 9.92], [3.12, 2.28, 0.99], [7.93, 8.87, 13.56], [10.45, 3.25, 8.15], [12.21, 5.78, 4.15], [10.96, 12.79, 10.74], [9.29, 2.38, 14.2], [2.28, 7.72, 9.19], [6.17, 10.69, 3.24], [1.45, 9.98, 5.49], [6.75, 11.86, 10.7], [9.2, 8.67, 4.69], [5.8, 13.61, 0.56], [10.88, 2.09, 2.98], [5.65, 6.52, 11.51], [4.99, 1.82, 4.94], [5.41, 5.61, 7.21], [11.74, 10.57, 14.99], [15.04, 2.91, 13.84], [13.99, 12.61, 7.89], [8.74, 0.68, 11.08], [1.33, 5.99, 5.31], [1.94, 2.98, 8.11], [6.59, 5.55, 0.26], [2.95, 12.09, 8.77], [6.91, 13.24, 4.09], [3.41, 13.82, 2.1], [7.3, 7.76, 9.46], [3.57, 2.78, 12.12], [10.6, 14.37, 6.17], [14.85, 4.56, 2.31], [12.47, 10.48, 4.45], [1.19, 14.89, 10.96], [0.42, 10.91, 0.91], [12.31, 14.73, 15.04], [13.37, 3.47, 6.06], [3.28, 5.42, 13.18], [15.21, 0.65, 2.63], [11.22, 6.18, 14.66]]}}, "density": {"method": "The volume that VASP's r²SCAN+rVV10 gave after the learned potential's quench.", "known_error": "It was about 4% under the measured density in 32 chalcogenide glasses and films.", "g_per_cm3": 5.9}, "thermal_conductivity": {"method": "Calculated by the harmonic theory of Allen and Feldman, in r²SCAN+rVV10 without spin, by our plane-wave PAW DFT code. That relaxed the cell's atoms again at its volume, to 0.003 eV/Å, and found its force constants by perturbation theory, at 300 eV and Γ. They were interpolated to 4×4×4 wavevectors. The long-ranged forces of the Born charges are left out in this cell, where the filled and empty levels at that k-point, which may be a defect's, lie within 0.5 eV, and the levels there are smeared by 0.05 eV. A mode's diffusivity sums its couplings to the others by the heat flux, and we gave that sum's delta function a Gaussian's standard deviation of 0.26 meV, which is four spacings of the lower half of the modes. The modes have Bose–Einstein statistics, and the structure is frozen at every temperature. Anharmonicity, the long free paths of sound waves, any electrons' heat and a film's interfaces are left out.", "known_error": "It usually reads low, and it failed its check on changes. For about 35 chalcogenide glasses and films at room temperature, it gave a median of about 0.75 of the measured value, and 0.6 to 1.15 for eight in ten. Most bulk selenides read about 0.7, as did Ge₂Sb₂Te₅, the best-measured film, while one laboratory's films and two Te-rich glasses mostly read high. It followed the changes among bulk Ge–Ga–Se glasses, but among like tellurides it did worse than assuming none. Other temperatures are unchecked, and many such glasses soften or crystallise below 600 K.", "cautions": ["Some of these results are doubtful; see the notes after them."], "at_300_k_w_per_m_k": 0.166, "along_x_y_and_z_at_300_k_w_per_m_k": [0.158, 0.195, 0.145], "by_temperature_w_per_m_k": {"100 K": 0.156, "150 K": 0.162, "200 K": 0.164, "250 K": 0.165, "300 K": 0.166, "400 K": 0.167, "500 K": 0.167, "600 K": 0.167}, "notes_on_the_results": {"cautions": ["In this cell, some interpolated modes away from Γ are imaginary, and are left out."]}}, "notes_on_the_results": {"remarks": ["4 of the 6 melts showed Bragg peaks at first, and ended amorphous only when cooled again, faster."]}, "run_times": ["r²SCAN+rVV10 relaxation, perturbation theory and Allen–Feldman sums in our DFT code (100 atoms): 3,248 s on 16 vCPUs (AMD EPYC)."]}